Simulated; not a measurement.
{"formula": "Zr3Cu4Sn4", "space_group": "I-42m", "property": "relaxed structure and formation energy", "method": {"name": "r²SCAN", "program": "dft", "known_error": "On alloys and other crystals with few anions or none in our tests, it missed measured formation enthalpies by 0.05 eV per atom and volumes by 1.5% on average. Its competing phases and elements may have used any of our builds. Put on one zero, their energies agreed within 0.13 meV per atom in nine of ten, but about one magnetic run in fifty ended in another state."}, "notes": ["A learned potential took the relaxation's first steps, and DFT finished it. No distortion of lower symmetry was looked for, except any that an order of spins or orbitals brings, so the crystal may be unstable against one.", "The values with spin–orbit coupling rest on a further run, with no atom moved. All the others leave it out.", "The hull is built from a list of measured and predicted phases of these elements, in the same method. Most of those were relaxed by a learned potential and then loosely by DFT, which in a few left the potential's cell as it was.", "In our tests the cohesive energies of 22 transition metals missed by 0.4 eV per atom on average, and a compound carries its elements' errors in proportion.", "A label such as Zr1 counts that element's sites, in the structure's order.", "The formation energy is relative to ω-Zr (lower in r²SCAN than its usual form), fcc Cu and grey Sn.", "r²SCAN puts grey tin, the reference for Sn, about 0.1 eV per atom too far below white tin, the metal (against the real difference in Mehl et al., arXiv:2010.07168). So a metal's formation energy can be about 0.1 eV too high for each Sn atom, as our fit to measured intermetallics also finds, with a wide scatter. That changes its energy above the hull only where elemental Sn is a competing phase."], "caution": "Some of these results are doubtful; see the notes after them.", "values": {"formation_energy_eV_per_atom": -0.317, "energy_above_hull_meV_per_atom": 39, "cohesive_energy_eV_per_atom": 4.47, "band_gap_eV": 0.0, "states_at_fermi_level_per_eV_per_atom": 0.03, "unenhanced_sommerfeld_coefficient_mJ_per_K2_per_mol_of_atoms": 0.07, "density_g_per_cm3": 7.16, "volume_Å3_per_atom": 21.15, "magnetic_order": "none", "formation_energy_with_spin_orbit_eV_per_atom": -0.317, "band_gap_with_spin_orbit_eV": 0.0, "states_at_fermi_level_with_spin_orbit_per_eV_per_atom": 0.03, "dimensions_of_bonding": 3, "is_polar": false, "nearest_neighbours_Å": {"Cu–Sn": 2.62, "Zr–Cu": 2.64}, "neighbours": {"Zr1": "4 Cu at 2.64 Å and 6 Sn (4 at 3.08 and 2 at 3.19 Å)", "Zr2": "4 Cu at 2.67 Å and 6 Sn (2 at 3.07 and 4 at 3.08 Å)", "Cu": "4 Sn (1 at 2.62, 2 at 2.66 and 1 at 2.71 Å) and 3 Zr (1 at 2.64 and 2 at 2.67 Å)", "Sn1": "4 Cu at 2.66 Å and 4 Zr (2 at 3.07 and 2 at 3.08 Å)", "Sn2": "4 Cu (2 at 2.62 and 2 at 2.71 Å) and 5 Zr (4 at 3.08 and 1 at 3.19 Å)"}, "lowest_mixture_of_other_formulas": [{"formula": "ZrCuSn", "space_group": "Pnma", "share_of_atoms": 0.545, "formation_energy_eV_per_atom": -0.432, "structure_is_from": "the Materials Project"}, {"formula": "ZrCuSn2", "space_group": "P4/nmm", "share_of_atoms": 0.364, "formation_energy_eV_per_atom": -0.331, "structure_is_by_analogy": true}, {"formula": "Cu", "share_of_atoms": 0.091}], "energy_above_that_mixture_meV_per_atom": 39}, "structure": {"cell": {"a": 6.153, "c": 12.29}, "sites": [["Zr", "2a", 0, 0, 0], ["Zr", "4d", 0, 0.5, 0.25], ["Cu", "8i", 0.2528, 0.2528, 0.3753], ["Sn", "4c", 0, 0.5, 0], ["Sn", "4e", 0, 0, 0.2593]], "relaxed_in": "r²SCAN", "before_relaxation": {"source": "a calculated one from the Open Quantum Materials Database", "space_group": "I-42m", "cell": {"a": 6.179, "c": 12.352}, "sites": [["Zr", "2a", 0, 0, 0], ["Zr", "4d", 0, 0.5, 0.25], ["Cu", "8i", 0.2492, 0.2492, 0.3766], ["Sn", "4c", 0, 0.5, 0], ["Sn", "4e", 0, 0, 0.2563]]}}, "notes_on_the_results": {"notes": ["The states at the Fermi level are averaged over about 0.1 eV. Its bands overlap so little that this average may be what gives it most of them, so they and the Sommerfeld coefficient are only rough.", "Another structure of this formula, one built by analogy with a form of Zr₃Cu₄Si₄, in space group Immm, lies 23 meV per atom above the crystal.", "No lower state came from starting with parallel spins.", "Any gap is under 0.05 eV, as the valence and conduction bands touch or nearly do. They are at most 0.04 eV apart.", "With spin–orbit coupling any gap is at most 0.02 eV.", "Its bands, in r²SCAN, touch or overlap only slightly, and that functional can close a real gap."]}, "run_times": {"relaxation_and_ground_state": ["The learned potential PET-MAD, first guess at the structure, which DFT may not use (11 atoms): 9 s on 4 vCPUs (AMD EPYC).", "r²SCAN single point, 5 runs (11 atoms): from 19 s (147 k-points, light settings) to 48 s (392 k-points) on 4 vCPUs (Intel Xeon), summing to 2.8 min.", "r²SCAN relaxation (11 atoms, 200 k-points, 5 steps): 14 s on 16 vCPUs (Intel Xeon).", "r²SCAN single point with band energies, 2 runs (11 atoms, 200 k-points): 19 s (bands at 113 k-points) and 52 s (bands at 303 k-points) on 16 vCPUs (Intel Xeon).", "r²SCAN single point with band energies (11 atoms, 200 k-points, bands at 11 k-points): 30 s on 4 vCPUs (Intel Xeon).", "r²SCAN single point with density of states (11 atoms, 75 k-points, 600-point k-mesh for the density of states): 53 s on 4 vCPUs (Intel Xeon).", "r²SCAN+SOC single point with density of states (11 atoms, 75 k-points, 600-point k-mesh for the density of states): 2.5 min on 16 vCPUs (Intel Xeon).", "r²SCAN+SOC single point with band energies (11 atoms, 75 k-points, bands at 10 k-points): 13 s on 16 vCPUs (Intel Xeon).", "Together these used 84 vCPU-minutes."]}}